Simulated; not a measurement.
{"series": "On the (111) face of a bixbyite oxide, a metal atom takes 2 CF₃COO", "what_changes": "the compound", "about": "These values are gathered from the members' own records, and the series may have further members that aren't given here. A pair of members is compared in the methods that have both. The methods disagree on it if two put it in opposite orders, each by more than any stated margin, and it's otherwise too close to tell if one is within that margin. Signs are counted likewise. A percentage is null where the mean size is within the margin. Agreement between methods doesn't show that they're right.", "quantities": [{"quantity": "the energy to take up the last ligand from its acid, in eV", "methods_and_checks": ["A model of a step in thermal atomic layer etching. Materials and reagents are varied systematically, so this pair needn't be a known or workable etch. Each value is the energy of its equation's right side less the left, so a large positive one is a very unfavourable step. What isn't in square brackets is a gas. Each gas is the one written molecule, though some would condense or form dimers, as those of Al and Ga do strongly. Plane-wave PAW DFT, with no zero-point terms. Learned potentials proposed the structures, r²SCAN+rVV10 converged them, and any other method is a single point on those. RPBE has no dispersion term, so can put a state that dispersion binds, as it does a large adsorbed molecule, far too high. This sort missed our check against whether acetylacetone etches oxide powders continuously, a little or not at all, which tests only an order. Over 9 cases, the energy of an atom's whole removal from one flat face in r²SCAN+rVV10 put 7 of 20 like pairs (35%) in the measured order, where the mark was 75% and chance gives 50%. So these energies alone don't tell which oxides an acid etches. No other acid was tested. Split afterwards, 4 of 6 pairs of one valence were right, but only 3 of the other 14. The likely reason is that these energies lack the entropy of the gas that is used up, and so favour a metal that takes more ligands. With two or more ligands on the atom, one search alone can miss a far lower form. "], "members": [{"member": "In₂O₃", "note": "[In with 1 CF₃COO, 1 H] + CF₃COOH → [In with 2 CF₃COO, 2 H]. With 2 CF₃COO, 1 of the surface's own O has changed site. That state's energy includes this, on which the methods can differ much. By a learned potential, the surface with 2 CF₃COO on its In atom and 2 H on its O atoms is metastable by about 1.1 eV.", "r²SCAN+rVV10": -1.68, "HSE06-D3(BJ)": -1.43, "rev-vdW-DF2": -1.25, "RPBE": -0.19, "ωB97M-V": -1.74}, {"member": "Sc₂O₃", "note": "[Sc with 1 CF₃COO, 1 H] + CF₃COOH → [Sc with 2 CF₃COO, 2 H]. With 2 CF₃COO, 1 of the surface's own O has changed site. That state's energy includes this, on which the methods can differ much. By a learned potential, the surface with 2 CF₃COO on its Sc atom and 2 H on its O atoms is metastable by about 0.8 eV.", "r²SCAN+rVV10": -2.05, "HSE06-D3(BJ)": -1.96, "rev-vdW-DF2": -1.77, "RPBE": -0.97, "ωB97M-V": -2.08}, {"member": "Y₂O₃", "note": "[Y with 1 CF₃COO, 1 H] + CF₃COOH → [Y with 2 CF₃COO, 2 H]. With 2 CF₃COO, 1 of the surface's own O has changed site. That state's energy includes this, on which the methods can differ much. By a learned potential, the surface with 1 CF₃COO on its Y atom and 1 H on its O atoms is metastable by about 0.7 eV.", "r²SCAN+rVV10": -2.8, "HSE06-D3(BJ)": -2.59, "rev-vdW-DF2": -2.47, "RPBE": -1.52, "ωB97M-V": -2.89}], "agreement": {"margin": 0.03, "all methods but RPBE": {"on_each_member's_sign": {"agree": 3, "disagree": 0}, "on_each_pair's_order": {"agree": 3, "disagree": 0}}, "all methods": {"on_each_member's_sign": {"agree": 3, "disagree": 0}, "on_each_pair's_order": {"agree": 3, "disagree": 0}}, "HSE06-D3(BJ) against r²SCAN+rVV10": {"on_each_member's_sign": {"agree": 3, "disagree": 0}, "on_each_pair's_order": {"agree": 3, "disagree": 0}, "mean_difference": 0.183, "mean_absolute_difference_as_percent_of_the_mean_size": 8.4, "mean_absolute_difference_in_changes_between_members_as_percent_of_their_mean_size": 14.3}, "rev-vdW-DF2 against r²SCAN+rVV10": {"on_each_member's_sign": {"agree": 3, "disagree": 0}, "on_each_pair's_order": {"agree": 3, "disagree": 0}, "mean_difference": 0.347, "mean_absolute_difference_as_percent_of_the_mean_size": 15.9, "mean_absolute_difference_in_changes_between_members_as_percent_of_their_mean_size": 13.4}, "ωB97M-V against r²SCAN+rVV10": {"on_each_member's_sign": {"agree": 3, "disagree": 0}, "on_each_pair's_order": {"agree": 3, "disagree": 0}, "mean_difference": -0.06, "mean_absolute_difference_as_percent_of_the_mean_size": 2.8, "mean_absolute_difference_in_changes_between_members_as_percent_of_their_mean_size": 5.4}, "RPBE against r²SCAN+rVV10": {"on_each_member's_sign": {"agree": 3, "disagree": 0}, "on_each_pair's_order": {"agree": 3, "disagree": 0}, "mean_difference": 1.28, "mean_absolute_difference_as_percent_of_the_mean_size": 59.0, "mean_absolute_difference_in_changes_between_members_as_percent_of_their_mean_size": 36.6}}}]}